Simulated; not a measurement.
{"formula": "LiBiZnF6", "space_group": "P-31c", "property": "relaxed structure and formation energy", "method": {"name": "r²SCAN", "program": "dft", "known_error": "On oxides and halides in our tests, it missed measured formation enthalpies by 0.07 eV per atom and volumes by 1% on average. Its competing phases and elements may have used any of our builds. Put on one zero, their energies agreed within 0.13 meV per atom in nine of ten, but about one magnetic run in fifty ended in another state."}, "notes": ["A learned potential took the relaxation's first steps, and DFT finished it. No distortion of lower symmetry was looked for, except any that an order of spins or orbitals brings, so the crystal may be unstable against one.", "The values with spin–orbit coupling rest on a further run, with no atom moved. All the others leave it out. In our tests on four compounds of Pb, formation energies lay 0.12 eV per atom below measured enthalpies on average without the coupling, and 0.03 below with it.", "The hull is built from a list of measured and predicted phases of these elements, in the same method. Most of those were relaxed by a learned potential and then loosely by DFT, which in a few left the potential's cell as it was.", "Without spin–orbit coupling, which lowers free atoms of Tl, Pb, Bi and Po, the cohesive energy is too high.", "The formation energy is relative to bcc Li, rhombohedral Bi, hcp Zn and F₂ molecules.", "Our list of phases has no other structure of this formula, so none was compared.", "Without spin–orbit coupling, the gap in r²SCAN of a compound of Pb, Bi or Po can be far wider than the real one, as it is in PbTe and Bi₂Te₃.", "With spin–orbit coupling a gap in r²SCAN is usually too narrow, so it needn't be nearer the real one than the gap without."], "structure": {"cell": {"a": 5.184, "c": 9.937}, "sites": [["Li", "2c", "1/3", "2/3", 0.25], ["Bi", "2b", 0, 0, 0], ["Zn", "2d", "2/3", "1/3", 0.25], ["F", "12i", -0.0009, 0.3535, 0.6371]], "relaxed_in": "r²SCAN", "before_relaxation": {"source": "a calculated one from the Alexandria database", "space_group": "P-31c", "cell": {"a": 5.29, "c": 10.014}, "sites": [["Li", "2c", "1/3", "2/3", 0.25], ["Bi", "2b", 0, 0, 0], ["Zn", "2d", "2/3", "1/3", 0.25], ["F", "12i", 0.0006, 0.3507, 0.6364]]}}, "values": {"formation_energy_eV_per_atom": -2.709, "energy_above_hull_meV_per_atom": 21, "cohesive_energy_eV_per_atom": 3.89, "band_gap_eV": 4.95, "gap_is_direct": false, "least_direct_gap_eV": 5.38, "density_g_per_cm3": 5.68, "volume_Å3_per_atom": 12.85, "magnetic_order": "none", "formation_energy_with_spin_orbit_eV_per_atom": -2.641, "band_gap_with_spin_orbit_eV": 4.09, "least_direct_gap_with_spin_orbit_eV": 4.18, "dimensions_of_bonding": 3, "is_polar": false, "nearest_neighbours_Å": {"Li–F": 2.01, "Zn–F": 2.02, "Bi–F": 2.29}, "neighbours": {"Li": "6 F at 2.01 Å [LiF₆ octahedron, angles 84 to 92°]", "Bi": "6 F at 2.29 Å [BiF₆ octahedron]", "Zn": "6 F at 2.02 Å [ZnF₆ octahedron, angles 84 to 92°]", "F": "1 Li at 2.01 Å, 1 Zn at 2.02 Å and 1 Bi at 2.29 Å"}, "shortest_distances_of_other_pairs_Å": {"Li–Zn": 2.99, "Li–Bi": 3.89, "Bi–Zn": 3.89}, "lowest_mixture_of_other_formulas": [{"formula": "LiBiF4", "space_group": "I4_1/a", "share_of_atoms": 0.667, "formation_energy_eV_per_atom": -2.8, "structure_is_from": "the Materials Project"}, {"formula": "ZnF2", "space_group": "P4_2/mnm", "share_of_atoms": 0.333, "formation_energy_eV_per_atom": -2.591, "structure_is_from": "the Materials Project"}], "energy_above_that_mixture_meV_per_atom": 21}, "notes_on_the_results": {"notes": ["Through its 6 F, Li shares edges with 3 Zn, and corners with 6 Bi. Through its 6 F, Bi shares corners with 6 Li and 6 Zn. Through its 6 F, Zn shares edges with 3 Li, and corners with 6 Bi.", "No moments survive from a start with parallel spins.", "The band gap is indirect, from a point near k = (0.34, 0.33, 0.48) to Γ. The least direct gap lies at a point near k = (0.38, 0.25, 0.27). Here k is in the reciprocal axes of the conventional cell."]}, "run_times": {"relaxation_and_ground_state": ["The learned potential PET-MAD, first guess at the structure, which DFT may not use (18 atoms): 15 s on 4 vCPUs (AMD EPYC).", "r²SCAN single point, 3 runs (18 atoms): from 6 s (32 k-points) to 17 s (196 k-points) on 4 vCPUs (Intel Xeon), summing to 39 s.", "r²SCAN relaxation (18 atoms, 48 k-points, 5 steps): 16 s on 4 vCPUs (Intel Xeon).", "r²SCAN single point with band energies (18 atoms, 48 k-points, bands at 52 k-points): 12 s on 16 vCPUs (Intel Xeon).", "r²SCAN single point with band energies, 2 runs (18 atoms, 48 k-points): 12 s (bands at 21 k-points) and 16 s (bands at 33 k-points) on 4 vCPUs (Intel Xeon).", "r²SCAN+SOC single point with band energies, 2 runs (18 atoms, 32 k-points): 8 s (bands at 11 k-points) and 13 s (with a search for the band edges over many further k-points) on 16 vCPUs.", "Together these used 15 vCPU-minutes."]}}